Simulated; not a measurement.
{"formula": "Ti2Ga", "space_group": "P6_3/mmc", "property": "relaxed structure and ground state", "method": {"name": "PBE0", "program": "dft", "in_general": "The crystal is relaxed with density functional theory in a plane-wave PAW code, using PBE0, a hybrid functional with a quarter of exact exchange, with spin. DFT starts from a learned potential's guess (PET-MAD or PET-OMat) where that lies near the starting structure, and from the starting structure too where the guess goes far. A few collinear magnetic orders are tried wherever a moment survives, and the relaxation keeps the starting symmetry unless such an order lowers it. All this is at 0 K, for perfectly ordered crystals, without zero-point energy, spin–orbit coupling, a Hubbard U or long-range dispersion forces. Here r²SCAN relaxes each crystal first and searches its magnetic orders. PBE0 then relaxes it again on a coarser k-mesh, and its energy is corrected to the usual mesh by the change that r²SCAN shows between the two. In HSE06, where we tested it, that leaves an error of about 2 meV per atom in an insulator, and up to 20 in a metal. Where both functionals give a crystal no moments and a gap of over 0.15 eV, and r²SCAN shows that the coarser mesh displaces its structure, that is corrected in the same way."}, "notes": ["PBE0 began from r²SCAN's result, and ran on a coarser k-mesh. Its energy is corrected to the usual mesh by the change that r²SCAN shows between the two, which in a metal leaves it uncertain by 5 to 20 meV per atom."], "caution": "Some of these results are doubtful; see the notes after them.", "values": {"volume_Å3_per_atom": 16.18, "density_g_per_cm3": 5.66, "band_gap_eV": 0.0, "magnetic_order": "ferrimagnetic", "net_spin_moment_μB_per_formula_unit": 0.92, "largest_atomic_spin_moment_μB": 1.36}, "structure": {"cell": {"a": 4.519, "c": 5.489}, "sites": [["Ti", "2a", 0, 0, 0], ["Ti", "2c", "1/3", "2/3", 0.25], ["Ga", "2d", "1/3", "2/3", 0.75]], "relaxed_in": "PBE0", "starting_structure": "a measured one from the Crystallography Open Database", "before_relaxation": {"space_group": "P6_3/mmc", "cell": {"a": 4.51, "c": 5.5}, "sites": [["Ti", "2a", 0, 0, 0], ["Ti", "2c", "1/3", "2/3", 0.25], ["Ga", "2d", "1/3", "2/3", 0.75]]}}, "measured": ["Measured at an unlisted temperature: a = 4.510 Å and c = 5.500 Å (Poroshkovaya Metallurgiya, page 90, 1983; COD 1522382). The relaxed volume is 0.2% larger."], "notes_on_the_results": {"notes": ["Relaxed Ti₂Ga: space group P6_3/mmc, 6 atoms in the primitive cell, 16.18 Å³ per atom, 5.66 g/cm³", "Neighbours: Ti1 has 8 Ti (2 at 2.74 and 6 at 2.95 Å) and 6 Ga at 2.95 Å. Ti2 has 5 Ga (3 at 2.61 and 2 at 2.74 Å) and 6 Ti at 2.95 Å. Ga has 11 Ti (3 at 2.61, 2 at 2.74 and 6 at 2.95 Å). The shortest Ga–Ga distance is 3.79 Å.", "Formation energy: −0.487 eV per atom, from ω-Ti (space group P6/mmm; PBE0 puts this form 12 meV per atom lower than hcp Ti) and α-Ga (space group Cmce).", "Magnetism: ferrimagnetic, with a net moment of 0.92 μB per formula unit (μ₀M = 0.220 T). The moments within atomic spheres, whose radii are about 0.4 of each atom's shortest bond and so grow with it, are Ti1 1.36 and −0.56; Ti2 0.27 μB. This order is the lowest that a search in r²SCAN found from six collinear starts. In r²SCAN itself, the best order with opposed spins lies 36 meV per magnetic atom above parallel spins.", "The d or f electrons can settle in several states. Started with a U on them, they end 30 meV per atom lower than from the usual start, before PBE0 moves any atom, and that state is given. The U itself isn't in the result. In a magnetic alloy or element, PBE0 has several states of the d orbitals, and one of lower symmetry may lie below this one. In our tests in HSE06 one did in four of eight such metals, by 0.04 to 0.21 eV per atom.", "This state shifts atoms by up to 0.09 Å, which is averaged out in the structure above.", "r²SCAN had relaxed the crystal to 16.12 Å³ per atom.", "Band gap (PBE0): none, so it is a metal."], "on_the_method": {"caveats": ["The U itself isn't in the result. In a magnetic alloy or element, PBE0 has several states of the d orbitals, and one of lower symmetry may lie below this one. In our tests in HSE06 one did in four of eight such metals, by 0.04 to 0.21 eV per atom."]}}, "run_times": {"this_calculation": ["r²SCAN single point, 19 runs: from 3 s (6 atoms, 448 k-points, light settings) to 46 s (6 atoms, 1,296 k-points, spin-polarised) on 4 vCPUs, summing to 4.2 min.", "r²SCAN single point, 8 runs (spin-polarised): from 7 s (12 atoms, 224 k-points, light settings) to 80 s (12 atoms, 480 k-points) on 16 vCPUs, summing to 4.3 min.", "r²SCAN relaxation (6 atoms, 448 k-points, 5 steps): 8 s on 4 vCPUs (AMD EPYC).", "r²SCAN relaxation, 3 runs (spin-polarised): from 8 s (6 atoms, 448 k-points, 6 steps) to 38 s (24 atoms, 96 k-points, 5 steps) on 16 vCPUs (AMD EPYC), summing to 70 s.", "r²SCAN single point, 3 runs (12 atoms, spin-polarised): from 22 s (648 k-points) to 18 min (480 k-points) on 16 vCPUs, summing to 19 min.", "r²SCAN single point (12 atoms, 243 k-points, spin-polarised, light settings): 64 s on 4 vCPUs (AMD EPYC).", "r²SCAN relaxation (12 atoms, 648 k-points, spin-polarised, 4 steps): 65 s on 16 vCPUs (AMD EPYC).", "PBE0 single point, 5 runs (spin-polarised): from 3.3 min (6 atoms, 144 k-points) to 35 min (12 atoms, 72 k-points) on 16 vCPUs, summing to 64 min.", "PBE0 relaxation, 2 runs (spin-polarised, 4 steps): 3.9 min (6 atoms, 144 k-points) and 94 min (12 atoms, 72 k-points) on 16 vCPUs.", "Together these used 50 vCPU-hours."]}}